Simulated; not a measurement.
{"formula": "Cu4SnP10", "space_group": "R3m", "property": "lattice thermal conductivity", "of": {"temperature_K": 300}, "method": {"name": "the phonons' Boltzmann equation with three-phonon, four-phonon and isotope scattering, and wave-like tunnelling between branches, on forces from r²SCAN", "program": "The DFT code, phono3py 4.13 and FourPhonon 1.3, with our own scripts for the force constants", "known_error": "In our test of r²SCAN near 300 K on 44 crystals that are bonded in three dimensions, it lay typically 13% above single crystals' measured values and 50% above polycrystals', and one in ten was off by a factor of 2."}, "notes": ["The crystal is taken as perfectly ordered, and any mixing of its elements on one kind of site, as in a solid solution, would usually lower the conductivity, and greatly if their masses differ widely.", "The conductivity is a mean over directions, for the perfect lattice as it is at 0 K, whether or not that survives to this temperature.", "The force constants were fitted to the forces in 92 randomly displaced supercells, with Born charges found by perturbation theory with r²SCAN.", "The strongest bonds set the cubic forces' share, which says little of a loosely held atom.", "The carriers' medians are weighted by the heat that each mode carries, and that of the free path needn't be the product of the other two. These medians follow whichever modes still carry the heat, so more scattering can raise them.", "Branches are counted from the lowest at each wavevector.", "The phonons' mesh has 441 wavevectors, and a listed mode's share of the heat is that of all its equivalent wavevectors together. The modes nearest Γ also stand for the longer waves that the mesh misses, so their shares, and those of the lowest frequencies, depend on the mesh.", "Tunnelling between branches is in the conductivity, and is left out of the shares of the heat and of the medians.", "The grains' walls are taken to scatter every phonon. The values by axis within one grain have the bulk crystal's tunnelling.", "An element's sites are numbered in the order in which the structure lists them.", "Wavevectors q are in the reciprocal axes of the conventional cell.", "The values leave out spin–orbit coupling."], "structure": {"cell": {"a": 7.276, "c": 17.762}, "sites": [["Cu", "3a", 0, 0, 0], ["Cu", "9b", 0.1632, 0.8368, 0.2067], ["Sn", "3a", 0, 0, 0.4279], ["P", "3a", 0, 0, 0.873], ["P", "9b", 0.1631, 0.8369, 0.832], ["P", "9b", 0.1647, 0.8353, 0.7092], ["P", "9b", 0.1713, 0.8287, 0.3326]], "relaxed_in": "r²SCAN", "starting_structure": "a calculated one from the Materials Project"}, "values": {"conductivity_W_per_m_K": 2.5, "conductivity_by_axis_W_per_m_K": {"a": 2.4, "b": 2.4, "c": 2.9}, "isotopically_pure_conductivity_W_per_m_K": 2.6, "conductivity_in_100_nm_grains_W_per_m_K": 2.0, "conductivity_by_axis_within_one_100_nm_grain_W_per_m_K": {"a": 1.8, "b": 1.8, "c": 2.2}, "frequency_below_which_heat_is_carried_in_100_nm_grains_cm-1": {"50%": 127, "90%": 178}, "percent_of_heat_by_the_lowest_three_branches_in_100_nm_grains": 27, "lattice_thermal_diffusivity_mm2_per_s": 1.3, "isochoric_heat_capacity_MJ_per_m3_K": 1.95, "heat_carriers": {"median_free_path_nm": 9.2, "median_speed_km_per_s": 2.1, "median_lifetime_ps": 5.2, "percent_of_heat_capacity_that_carries_half_the_heat": 2.8}, "frequency_below_which_heat_is_carried_cm-1": {"50%": 105, "90%": 175}, "percent_of_heat_by_frequency_cm-1": {"0 to 25": 3, "25 to 50": 37, "50 to 75": 3, "75 to 100": 6, "100 to 125": 10, "125 to 150": 15, "150 to 175": 17, "175 to 200": 5, "200 to 225": 1, "over 225": 5}, "percent_of_heat_by_branch": {"1": 24, "2": 15, "3": 3, "4": 1, "5": 2, "6": 1, "7 to 45": 54}, "modes_that_carry_the_most_heat": [{"branch": 1, "at": "q = (1/7, 0, 1/3)", "equivalent_wavevectors": 6, "frequency_cm-1": 29, "speed_km_per_s": 2.7, "lifetime_ps": 92, "percent_of_heat": 9.1}, {"branch": 2, "at": "q = (1/7, 0, 0)", "equivalent_wavevectors": 6, "frequency_cm-1": 27, "speed_km_per_s": 3.3, "lifetime_ps": 34, "percent_of_heat": 6.2}, {"branch": 1, "at": "q = (1/7, 0, 0)", "equivalent_wavevectors": 6, "frequency_cm-1": 25, "speed_km_per_s": 3.2, "lifetime_ps": 24, "percent_of_heat": 4.0}, {"branch": 2, "at": "q = (1/7, 0, 1/3)", "equivalent_wavevectors": 6, "frequency_cm-1": 37, "speed_km_per_s": 3.6, "lifetime_ps": 22, "percent_of_heat": 3.9}, {"branch": 1, "at": "q = (0, 1/7, 1/3)", "equivalent_wavevectors": 6, "frequency_cm-1": 37, "speed_km_per_s": 3.2, "lifetime_ps": 24, "percent_of_heat": 3.3}, {"branch": 1, "at": "q = (1/7, 1/7, 0)", "equivalent_wavevectors": 6, "frequency_cm-1": 37, "speed_km_per_s": 2.3, "lifetime_ps": 35, "percent_of_heat": 2.2}, {"branch": 1, "at": "q = (1/7, 0, 2/3)", "equivalent_wavevectors": 6, "frequency_cm-1": 42, "speed_km_per_s": 2.4, "lifetime_ps": 23, "percent_of_heat": 1.4}, {"branch": 1, "at": "q = (0, 0, 1/3)", "equivalent_wavevectors": 2, "frequency_cm-1": 22, "speed_km_per_s": 3.2, "lifetime_ps": 28, "percent_of_heat": 1.4}], "heat_capacity_weighted_anharmonic_linewidth_percent_of_frequency": 2.0, "cubic_forces_at_classical_thermal_displacements_percent_of_harmonic": 17, "four_phonon_percent_of_heat_carrying_phonons_scattering": 15, "tunnelling_percent_of_conductivity": 6}, "ground_state": {"method": "r²SCAN", "program": "dft", "energy_above_hull_meV_per_atom": 0, "magnetic_order": "none"}, "notes_on_the_results": {"notes": ["The conductivity would be 24% higher without four-phonon scattering, and unchanged in the relaxation-time approximation.", "Our own correction for the longest sound waves, which phono3py's mesh samples poorly, gives 11% of the conductivity.", "Tunnelling isn't calculated again for the mean values without four-phonon scattering, with one isotope of each element and in grains, but is held at 0.15 W/(m K).", "By the fitted force constants, the lowest optical mode at Γ is 68 cm⁻¹, with 60% of its kinetic energy on Cu (55% on Cu2), 26% on Sn and 15% on P; and the lowest mode of the waves that double the cell, at q = (1/2, 0, 1/2), is 47 cm⁻¹, with 76% of its kinetic energy on Cu (75% on Cu2) and 16% on Sn.", "A separate calculation of its harmonic spectrum, by frozen waves, found no imaginary mode at its own wavevectors.", "The remaining notes are on the crystal's structure and ground state.", "At its size, the gap in r²SCAN is typically 20 to 40% too narrow, by our tests, and can be under half the real one."]}, "run_times": {"this_property": ["Drawing of randomly displaced supercells: 1 s on 4 vCPUs (Intel Xeon).", "r²SCAN single point, 96 runs: from 10 s (45 atoms, 9 k-points) to 66 s (75 atoms, 24 k-points) on 16 vCPUs, summing to 30 min.", "r²SCAN DFPT permittivity and Born charges with their ground state (15 atoms, 108 k-points, 6×6×6 k-mesh for the density and further k-points of its own for the field's response): 98 s on 16 vCPUs (AMD EPYC).", "phono3py and FourPhonon, phonon Boltzmann transport with three-phonon scattering and randomly sampled four-phonon processes, after a fit of force constants to given forces (15 atoms, 441 three-phonon q-points): 2.5 min on 16 vCPUs (Intel Xeon).", "Together these used 9.0 vCPU-hours."]}}